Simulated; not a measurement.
{"formula": "LiCuP3O9", "space_group": "P-1", "property": "a calculation that gave no result", "of": {"calculation": "magnetocrystalline anisotropy", "settings": {"functional": "r2SCAN", "self-consistent": false}}, "method": {"name": "magnetocrystalline anisotropy, for the crystal as relaxed in r²SCAN+U (U = 3 eV on Cu)", "program": "dft"}, "notes": ["The remaining notes are on the crystal's structure and ground state.", "A real form can lie above another if it is made at high pressure or temperature. DFT can also misrank two forms, as r²SCAN puts rutile above anatase, and hcp Co above bcc.", "In our tests on ten oxides and oxychlorides of divalent Cu, the gap in r²SCAN with a U missed measured ones by 0.4 eV on average, and was from 1.0 too narrow to 0.4 too wide.", "r²SCAN+U can choose the wrong magnetic order, or give one to a crystal that really has none."], "caution": "The crystal's structure or ground state is in some doubt; see the notes after the results.", "structure": {"cell": {"a": 9.385, "b": 9.445, "c": 9.493, "alpha": 106.59, "beta": 106.33, "gamma": 111.8}, "sites": [["Li", "2i", 0.1398, 0.3393, 0.1824], ["Li", "2i", 0.1522, 0.5679, 1.0019], ["Cu", "2i", 0.2416, 0.7312, 0.7834], ["Cu", "2i", 0.3987, 0.2072, 0.2846], ["P", "2i", 0.017, 0.6466, 0.3992], ["P", "2i", 0.0777, 0.835, 0.2045], ["P", "2i", 0.1842, 0.0697, 0.9103], ["P", "2i", 0.3123, 0.4164, 0.5769], ["P", "2i", 0.4522, 0.7153, 0.3451], ["P", "2i", 0.4912, 0.104, 0.8526], ["O", "2i", 0.0062, 0.6747, 0.0554], ["O", "2i", 0.0579, 0.5167, 0.7511], ["O", "2i", 0.0658, 0.1129, 0.7928], ["O", "2i", 0.1115, 0.8007, 0.3633], ["O", "2i", 0.1089, 0.8841, 0.8569], ["O", "2i", 0.1317, 0.3226, 0.5777], ["O", "2i", 0.1381, 0.67, 0.5532], ["O", "2i", 0.2364, 0.9819, 0.2404], ["O", "2i", 0.2346, 0.186, 0.0832], ["O", "2i", 0.2887, 0.5748, 0.2058], ["O", "2i", 0.2909, 0.3722, 0.4062], ["O", "2i", 0.3448, 0.1412, 0.8717], ["O", "2i", 0.342, 0.7569, 0.007], ["O", "2i", 0.3938, 0.3199, 0.6538], ["O", "2i", 0.4056, 0.5988, 0.7], ["O", "2i", 0.4585, 0.7704, 0.5104], ["O", "2i", 0.4488, 0.9267, 0.8256], ["O", "2i", 0.4877, 0.121, 0.6912]], "relaxed_in": "r²SCAN+U (U = 3 eV on Cu)", "starting_structure": "a measured one from the Crystallography Open Database"}, "ground_state": {"method": "r²SCAN+U", "program": "dft", "energy_above_hull_meV_per_atom": 11, "magnetic_order": "ferromagnetic", "kind_of_order_is_decided_in_this_method": false}, "notes_on_the_results": {"notes": ["The anisotropy is not settled, since second variation couldn't be solved, and self-consistent runs alone aren't made for an order of so low a symmetry. The finest k-mesh has 27 points, with a smearing of 0.05 eV.", "The remaining notes are on the crystal's structure and ground state.", "The crystal lies 11 meV per atom above another structure of this formula, a measured one (COD 2107407) in space group P2_12_12_1.", "The magnetic order is undecided, since the lowest states are too close to rank with confidence.", "The gap depends on the order: in r²SCAN+U and on the same k-points, another state, with opposed spins and no net moment, has a gap that is 0.08 eV wider."]}, "run_times": {"this_calculation": ["r²SCAN single point with force-theorem magnetic anisotropy, stopped by an error (56 atoms, 3×3×3 k-mesh, spin-polarised): 6.5 min on 16 vCPUs (Intel Xeon).", "r²SCAN single point (56 atoms, 3×3×3 k-mesh, spin-polarised): 62 s on 16 vCPUs (AMD EPYC).", "pymatgen, Ewald sums of magnetic dipoles: 1 s on 4 vCPUs (Intel Xeon).", "Together these used 2.0 vCPU-hours."]}}